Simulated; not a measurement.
{"formula": "MnTe", "space_group": "Fm-3m", "property": "orbital make-up of the electronic states", "method": {"name": "r²SCAN+rVV10, with Löwdin's projections of the states", "program": "our DFT code", "known_error": "In our tests on 61 crystals, our DFT code and VASP agreed within 0.05 eV on a centre and 1 point on a share nine times in ten, but another choice of orbitals often changes a share by 10 to 60% of itself, and typically moves a centre by 0.1 eV, or by 0.3 for an early metal's d and 0.7 for a metal's p."}, "notes": ["Our DFT code projects the states on free atoms' orbitals, made orthogonal by Löwdin's method, and our own script averages over energy, so counts and shares are approximate.", "A shell's centre is the mean energy of the middle 80% of its filled states, over all its element's atoms, and its marks are the means around their 10% and 90% points. Its count includes its share of the bonds, so a formally empty shell has one too.", "Energies are from the valence-band top, and states are counted down to −12 eV, or −17 for Te 5s and Te 5p. A shell may have gaps between its marks, so its centre is a mean and needn't be a level. Weight in a distant band can pull a mark far out, and the centre too.", "The shares of the highest filled and the lowest empty state are means over any states that are degenerate with them. Those within 0.3 eV can differ, since a flatter band nearby can outweigh that state.", "These states are calculated without spin–orbit coupling, which would split Te 5p.", "The remaining notes are on the crystal's structure and ground state.", "A real form can lie above another if it is made at high pressure or temperature. DFT can also misrank two forms, as r²SCAN puts rutile above anatase, and hcp Co above bcc.", "Without a U, the gap in r²SCAN+rVV10 of a compound with moments on an open d shell can be several times too narrow.", "With spin–orbit coupling a gap in r²SCAN+rVV10 is usually too narrow, so it needn't be nearer the real one than the gap without.", "r²SCAN+rVV10 can choose the wrong magnetic order, or give one to a crystal that really has none."], "caution": "Some of these results are doubtful; see the notes after them.", "structure": {"cell": {"a": 5.793}, "sites": [["Mn", "4a", 0, 0, 0], ["Te", "4b", 0.5, 0.5, 0.5]], "relaxed_in": "r²SCAN+rVV10", "starting_structure": "a calculated one from the Materials Project"}, "values": {"filled_shells": {"Mn 3d": {"electrons_per_atom": 5.4, "centre_eV": -3.62, "lower_mark_eV": -4.6, "upper_mark_eV": -1.7}, "Te 5s": {"electrons_per_atom": 1.9, "centre_eV": -11.57, "lower_mark_eV": -12.2, "upper_mark_eV": -9.2}, "Te 5p": {"electrons_per_atom": 5.0, "centre_eV": -3.17, "lower_mark_eV": -5.3, "upper_mark_eV": -1.0}}, "shares_within_0.3_eV_of_the_valence_band_top_percent": {"Te 5p": 79, "Mn 3d": 17, "the rest": 3}, "shares_within_0.3_eV_of_the_conduction_band_bottom_percent": {"Mn 3d": 28, "Te 5p": 4, "Te 5s": 3, "the rest": 65}, "shares_of_the_highest_filled_state_percent": {"Te 5p": 84, "Mn 3d": 14, "the rest": 2}, "shares_of_the_lowest_empty_state_percent": {"Mn 3d": 14, "Te 5s": 5, "Te 5p": 2, "the rest": 79}}, "ground_state": {"method": "r²SCAN+rVV10", "program": "our DFT code", "energy_above_hull_meV_per_atom": 57, "magnetic_order": "antiferromagnetic"}, "notes_on_the_results": {"notes": ["The rest of the states lies in shells that aren't named, such as most elements' outer s, or in no orbital, as between the atoms. At the conduction-band bottom it is so large that the named shells are a poor description. Most metals' empty p shells aren't projected on, so their neighbours' counts and shares take in part of that weight.", "The remaining notes are on the crystal's structure and ground state.", "The crystal lies 57 meV per atom above another structure of this formula, one from our own calculations in space group P4/nmm.", "Another structure of this formula, a measured one (COD 1537607) in space group P6_3/mmc, lies 45 meV per atom below the crystal."]}, "run_times": {"this_property": ["Our DFT code, r²SCAN+rVV10 single point with density of states (4 atoms, 9×9×9 k-mesh, 16×16×16 k-mesh for the density of states, spin-polarised): 13 s on 16 vCPUs (AMD EPYC)."]}}